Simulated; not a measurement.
{"formula": "EuFe2P2", "space_group": "I4/mmm", "property": "plasma frequency and Fermi velocity", "method": {"name": "r²SCAN", "program": "The DFT code and BoltzTraP2 26.3.1", "known_error": "In our tests on 28 metals, its plasma frequencies missed the measured ones by 13% in the median and were mostly too high, most of all in the magnets Fe and FeSn, at 1.7 and 2.6 times the measured."}, "notes": ["BoltzTraP2 interpolated the bands from 15730 irreducible k-points. The sums over the Fermi surface are at 300 K, without spin–orbit coupling, averaged over magnetic domains. The plasma frequency is Drude's, unscreened. All electrons are taken to have one mean free path λ, which isn't calculated. Correlations that make electrons heavier are left out.", "r²SCAN puts europium's filled 4f states too high, so the real crystal may be a semiconductor, with no Fermi surface.", "These are the figures of the magnetic order that is given, and can change much with that order.", "The remaining notes are on the crystal's structure and ground state.", "r²SCAN can make the volume of a compound of divalent Eu 5% too small.", "r²SCAN puts europium's filled 4f states too high, which often closes a gap.", "In square sheets of Fe in tetrahedra, r²SCAN gives moments that are too large, and often a gap. Real crystals with such sheets are mostly metals, with smaller moments or, as in FeSe and LiFeAs, no magnetic order.", "r²SCAN can give a metal moments that are too large, or that the real one lacks, and can choose the wrong order."], "caution": "Some of these results are doubtful; see the notes after them.", "values": {"plasma_frequency_eV": 0.88, "rms_fermi_velocity_1e5_m_per_s": 1.67, "resistivity_times_mean_free_path_1e-16_ohm_m2": 123, "lowest_plasma_frequency_eV": 0.73, "highest_plasma_frequency_eV": 1.12, "resistivity_times_mean_free_path_along_best_axis_1e-16_ohm_m2": 79.7, "resistivity_times_mean_free_path_along_worst_axis_1e-16_ohm_m2": 169}, "structure": {"cell": {"a": 3.811, "c": 11.41}, "sites": [["Eu", "2a", 0, 0, 0], ["Fe", "4d", 0, 0.5, 0.25], ["P", "4e", 0, 0, 0.3576]], "relaxed_in": "r²SCAN", "starting_structure": "a calculated one from the Materials Project"}, "ground_state": {"method": "r²SCAN", "program": "dft", "energy_above_hull_meV_per_atom": 0, "magnetic_order": "antiferromagnetic"}, "notes_on_the_results": {"notes": ["The plasma frequency is 0.73 eV in the ab plane and 1.12 along c, with a root mean square of 0.88.", "The resistivity times λ is 169 × 10⁻¹⁶ Ω m² in the ab plane and 79.7 along c, with a harmonic mean of 123.", "In this method it has few carriers, whose number rests on a slight overlap of the bands, so these figures are only rough.", "The remaining notes are on the crystal's structure and ground state.", "In its magnetic order, a distortion strains the crystal by up to 1.2%, which is averaged out in the structure that is given."]}, "run_times": {"this_property": ["r²SCAN single point with band energies, 48 runs (10 atoms, 560 k-points, spin-polarised): from 19 s (bands at 144 k-points) to 45 s (bands at 672 k-points) on 16 vCPUs (AMD EPYC), summing to 26 min.", "BoltzTraP2, band interpolation and Boltzmann transport, 4 runs (10 atoms, 22 bands): from 6 s (144 irreducible k-points) to 41 s (2,685 irreducible k-points) on 4 vCPUs (Intel Xeon), summing to 63 s.", "BoltzTraP2, band interpolation and Boltzmann transport, 2 runs (10 atoms, 22 bands): 2.3 min (7,348 irreducible k-points) and 17 min (15,730 irreducible k-points) on 32 vCPUs (Intel Xeon).", "Together these used 18 vCPU-hours."]}}